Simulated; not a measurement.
{"formula": "Gd4Hf3O12", "space_group": "P-1", "property": "infrared spectrum", "method": {"name": "r²SCAN, from the harmonic vibrations at Γ and the Born charges, with those charges from Berry phases, and with the electronic permittivity in HSE06", "program": "dft", "known_error": "In our tests of r²SCAN on 200 measured infrared and Raman lines of 41 crystals, half of the frequencies were within 1.6% and nine in ten within 7%, soft ones worst, but no intensity was compared with a measurement; none of those tests was on a magnet."}, "notes": ["In our tests HSE06's electronic permittivity was 5% below the measured one in MnO, and 7 to 25% below PBEsol+U's in four oxides.", "By symmetry, the optical modes are 57Ag, seen in Raman spectra alone; and 54Au, seen in infrared spectra alone.", "Only a few kinds of bond are examined in naming a mode's motion, so it may also stretch others.", "The lines are at their harmonic, transverse frequencies. Stability away from Γ wasn't calculated. Intensities are areas, averaged over directions and for a mole of the formula as it's written. A relative one has the largest as 100, and is null where symmetry forbids the line. Only the main shares of the kinetic energy are given.", "The values leave out spin–orbit coupling.", "The remaining notes are on the crystal's structure and ground state.", "The gap in r²SCAN is typically 20 to 30% too narrow, by our tests.", "r²SCAN can choose the wrong magnetic order, or give one to a crystal that really has none."], "caution": "The crystal's structure or ground state is in some doubt; see the notes after the results.", "structure": {"cell": {"a": 6.396, "b": 6.508, "c": 12.81, "alpha": 99.17, "beta": 99.05, "gamma": 99.33}, "sites": [["Gd", "2i", 0.1164, 0.1319, 0.4005], ["Gd", "2i", 0.1909, 0.3876, 0.6822], ["Gd", "2i", 0.2071, 0.3903, 0.1811], ["Gd", "2i", 0.3561, 0.6975, 0.9493], ["Hf", "2i", 0.107, 0.1411, 0.9046], ["Hf", "2i", 0.3523, 0.669, 0.4485], ["Hf", "2i", 0.4898, 0.9923, 0.7463], ["O", "2i", 0.0612, 0.8363, 0.9618], ["O", "2i", 0.0661, 0.4095, 0.8435], ["O", "2i", 0.0943, 0.817, 0.4622], ["O", "2i", 0.0987, 0.4374, 0.3442], ["O", "2i", 0.1794, 0.0536, 0.7197], ["O", "2i", 0.1885, 0.0293, 0.2036], ["O", "2i", 0.3118, 0.3964, 0.0249], ["O", "2i", 0.3311, 0.4222, 0.533], ["O", "2i", 0.4197, 0.0736, 0.9034], ["O", "2i", 0.4294, 0.7059, 0.2974], ["O", "2i", 0.4275, 0.6852, 0.7784], ["O", "2i", 0.4832, 0.1213, 0.4099]], "relaxed_in": "r²SCAN", "starting_structure": "a guess, made by putting other elements into another crystal's structure, and relaxing or resizing it with learned potentials"}, "values": {"infrared_active_lines": 54, "strongest_line_cm-1": 258, "its_intensity_km_per_mol": 2568, "total_intensity_km_per_mol": 17869, "highest_polar_longitudinal_frequency_cm-1": 729, "lines": [{"frequency_cm-1": 68, "symmetry": "Ag", "relative_intensity": null, "raman_active": true, "kinetic_energy": "Gd 51%, Hf 41%"}, {"frequency_cm-1": 69, "symmetry": "Au", "relative_intensity": 0, "raman_active": false, "kinetic_energy": "Hf 50%, Gd 40%"}, {"frequency_cm-1": 75, "symmetry": "Ag", "relative_intensity": null, "raman_active": true, "kinetic_energy": "Gd 67%, Hf 22%"}, {"frequency_cm-1": 77, "symmetry": "Au", "relative_intensity": 0, "raman_active": false, "kinetic_energy": "Gd 47%, Hf 43%"}, {"frequency_cm-1": 84, "symmetry": "Ag", "relative_intensity": null, "raman_active": true, "kinetic_energy": "Gd 51%, Hf 40%"}, {"frequency_cm-1": 88, "symmetry": "Ag", "relative_intensity": null, "raman_active": true, "kinetic_energy": "Hf 63%, Gd 30%"}, {"frequency_cm-1": 91, "symmetry": "Au", "relative_intensity": 0, "raman_active": false, "kinetic_energy": "Gd 54%, Hf 37%"}, {"frequency_cm-1": 95, "symmetry": "Ag", "relative_intensity": null, "raman_active": true, "kinetic_energy": "Gd 54%, Hf 43%"}, {"frequency_cm-1": 101, "symmetry": "Au", "relative_intensity": 2, "raman_active": false, "kinetic_energy": "Gd 72%, Hf 25%"}, {"frequency_cm-1": 101, "symmetry": "Ag", "relative_intensity": null, "raman_active": true, "kinetic_energy": "Gd 83%"}, {"frequency_cm-1": 107, "symmetry": "Au", "relative_intensity": 2, "raman_active": false, "kinetic_energy": "Gd 52%, Hf 42%"}, {"frequency_cm-1": 110, "symmetry": "Ag", "relative_intensity": null, "raman_active": true, "kinetic_energy": "Gd 57%, Hf 37%"}, {"frequency_cm-1": 113, "symmetry": "Au", "relative_intensity": 1, "raman_active": false, "kinetic_energy": "Gd 72%, Hf 24%"}, {"frequency_cm-1": 116, "symmetry": "Ag", "relative_intensity": null, "raman_active": true, "kinetic_energy": "Gd 62%, Hf 34%"}, {"frequency_cm-1": 120, "symmetry": "Ag", "relative_intensity": null, "raman_active": true, "kinetic_energy": "Gd 71%, Hf 24%"}, {"frequency_cm-1": 122, "symmetry": "Au", "relative_intensity": 0, "raman_active": false, "kinetic_energy": "Gd 53%, Hf 29%, O 18%"}, {"frequency_cm-1": 126, "symmetry": "Ag", "relative_intensity": null, "raman_active": true, "kinetic_energy": "Hf 49%, Gd 47%"}, {"frequency_cm-1": 126, "symmetry": "Au", "relative_intensity": 0, "raman_active": false, "kinetic_energy": "Gd 61%, Hf 33%"}, {"frequency_cm-1": 130, "symmetry": "Ag", "relative_intensity": null, "raman_active": true, "kinetic_energy": "Hf 48%, Gd 39%"}, {"frequency_cm-1": 135, "symmetry": "Au", "relative_intensity": 0, "raman_active": false, "kinetic_energy": "Gd 80%, Hf 16%"}, {"frequency_cm-1": 145, "symmetry": "Au", "relative_intensity": 1, "raman_active": false, "kinetic_energy": "Hf 58%, Gd 31%"}, {"frequency_cm-1": 146, "symmetry": "Ag", "relative_intensity": null, "raman_active": true, "kinetic_energy": "Gd 61%, Hf 33%"}, {"frequency_cm-1": 147, "symmetry": "Au", "relative_intensity": 4, "raman_active": false, "kinetic_energy": "Hf 46%, Gd 31%, O 23%"}, {"frequency_cm-1": 150, "symmetry": "Ag", "relative_intensity": null, "raman_active": true, "kinetic_energy": "Gd 54%, Hf 40%"}, {"frequency_cm-1": 152, "symmetry": "Ag", "relative_intensity": null, "raman_active": true, "kinetic_energy": "Hf 51%, Gd 43%"}, {"frequency_cm-1": 155, "symmetry": "Au", "relative_intensity": 0, "raman_active": false, "kinetic_energy": "Hf 48%, Gd 38%"}, {"frequency_cm-1": 160, "symmetry": "Ag", "relative_intensity": null, "raman_active": true, "kinetic_energy": "Gd 53%, Hf 33%"}, {"frequency_cm-1": 164, "symmetry": "Ag", "relative_intensity": null, "raman_active": true, "kinetic_energy": "Gd 53%, Hf 37%"}, {"frequency_cm-1": 164, "symmetry": "Au", "relative_intensity": 1, "raman_active": false, "kinetic_energy": "Gd 55%, Hf 40%"}, {"frequency_cm-1": 167, "symmetry": "Au", "relative_intensity": 21, "raman_active": false, "kinetic_energy": "Gd 49%, O 31%, Hf 20%"}, {"frequency_cm-1": 176, "symmetry": "Au", "relative_intensity": 12, "raman_active": false, "kinetic_energy": "Gd 54%, Hf 28%, O 17%"}, {"frequency_cm-1": 180, "symmetry": "Ag", "relative_intensity": null, "raman_active": true, "kinetic_energy": "Gd 44%, Hf 44%"}, {"frequency_cm-1": 186, "symmetry": "Au", "relative_intensity": 1, "raman_active": false, "kinetic_energy": "Gd 51%, Hf 37%"}, {"frequency_cm-1": 193, "symmetry": "Au", "relative_intensity": 3, "raman_active": false, "kinetic_energy": "Gd 52%, O 25%, Hf 23%"}, {"frequency_cm-1": 193, "symmetry": "Ag", "relative_intensity": null, "raman_active": true, "kinetic_energy": "Gd 54%, Hf 38%"}, {"frequency_cm-1": 197, "symmetry": "Ag", "relative_intensity": null, "raman_active": true, "kinetic_energy": "Gd 47%, Hf 40%"}, {"frequency_cm-1": 203, "symmetry": "Au", "relative_intensity": 3, "raman_active": false, "kinetic_energy": "Gd 69%, Hf 22%"}, {"frequency_cm-1": 206, "symmetry": "Ag", "relative_intensity": null, "raman_active": true, "kinetic_energy": "Gd 58%, Hf 32%"}, {"frequency_cm-1": 214, "symmetry": "Ag", "relative_intensity": null, "raman_active": true, "kinetic_energy": "Gd 49%, Hf 25%, O 25%"}, {"frequency_cm-1": 224, "symmetry": "Au", "relative_intensity": 6, "raman_active": false, "kinetic_energy": "O 52%, Hf 28%, Gd 20%"}, {"frequency_cm-1": 235, "symmetry": "Au", "relative_intensity": 34, "raman_active": false, "kinetic_energy": "O 41%, Hf 38%, Gd 21%"}, {"frequency_cm-1": 240, "symmetry": "Ag", "relative_intensity": null, "raman_active": true, "kinetic_energy": "O 58%, Hf 30%"}, {"frequency_cm-1": 251, "symmetry": "Au", "relative_intensity": 18, "raman_active": false, "kinetic_energy": "O 78%"}, {"frequency_cm-1": 258, "symmetry": "Au", "relative_intensity": 100, "raman_active": false, "kinetic_energy": "O 83%"}, {"frequency_cm-1": 262, "symmetry": "Ag", "relative_intensity": null, "raman_active": true, "kinetic_energy": "O 91%"}, {"frequency_cm-1": 275, "symmetry": "Au", "relative_intensity": 24, "raman_active": false, "kinetic_energy": "O 89%"}, {"frequency_cm-1": 275, "symmetry": "Ag", "relative_intensity": null, "raman_active": true, "kinetic_energy": "O 80%, Hf 16%"}, {"frequency_cm-1": 280, "symmetry": "Ag", "relative_intensity": null, "raman_active": true, "kinetic_energy": "O 91%"}, {"frequency_cm-1": 288, "symmetry": "Au", "relative_intensity": 12, "raman_active": false, "kinetic_energy": "O 91%"}, {"frequency_cm-1": 292, "symmetry": "Ag", "relative_intensity": null, "raman_active": true, "kinetic_energy": "O 89%"}, {"frequency_cm-1": 296, "symmetry": "Ag", "relative_intensity": null, "raman_active": true, "kinetic_energy": "O 91%"}, {"frequency_cm-1": 306, "symmetry": "Ag", "relative_intensity": null, "raman_active": true, "kinetic_energy": "O 93%"}, {"frequency_cm-1": 309, "symmetry": "Au", "relative_intensity": 27, "raman_active": false, "kinetic_energy": "O 90%"}, {"frequency_cm-1": 311, "symmetry": "Ag", "relative_intensity": null, "raman_active": true, "kinetic_energy": "O 94%"}, {"frequency_cm-1": 315, "symmetry": "Ag", "relative_intensity": null, "raman_active": true, "kinetic_energy": "O 94%"}, {"frequency_cm-1": 322, "symmetry": "Au", "relative_intensity": 36, "raman_active": false, "kinetic_energy": "O 94%"}, {"frequency_cm-1": 328, "symmetry": "Ag", "relative_intensity": null, "raman_active": true, "kinetic_energy": "O 94%"}, {"frequency_cm-1": 335, "symmetry": "Au", "relative_intensity": 50, "raman_active": false, "kinetic_energy": "O 92%"}, {"frequency_cm-1": 336, "symmetry": "Ag", "relative_intensity": null, "raman_active": true, "kinetic_energy": "O 97%"}, {"frequency_cm-1": 336, "symmetry": "Au", "relative_intensity": 45, "raman_active": false, "kinetic_energy": "O 94%"}, {"frequency_cm-1": 345, "symmetry": "Au", "relative_intensity": 40, "raman_active": false, "kinetic_energy": "O 96%"}, {"frequency_cm-1": 348, "symmetry": "Au", "relative_intensity": 61, "raman_active": false, "kinetic_energy": "O 91%"}, {"frequency_cm-1": 350, "symmetry": "Ag", "relative_intensity": null, "raman_active": true, "kinetic_energy": "O 95%", "motion": "stretches Hf–O"}, {"frequency_cm-1": 353, "symmetry": "Au", "relative_intensity": 16, "raman_active": false, "kinetic_energy": "O 96%"}, {"frequency_cm-1": 359, "symmetry": "Ag", "relative_intensity": null, "raman_active": true, "kinetic_energy": "O 96%"}, {"frequency_cm-1": 362, "symmetry": "Au", "relative_intensity": 20, "raman_active": false, "kinetic_energy": "O 96%", "motion": "stretches Hf–O"}, {"frequency_cm-1": 366, "symmetry": "Au", "relative_intensity": 30, "raman_active": false, "kinetic_energy": "O 96%"}, {"frequency_cm-1": 372, "symmetry": "Ag", "relative_intensity": null, "raman_active": true, "kinetic_energy": "O 96%"}, {"frequency_cm-1": 375, "symmetry": "Au", "relative_intensity": 24, "raman_active": false, "kinetic_energy": "O 94%", "motion": "stretches Hf–O"}, {"frequency_cm-1": 384, "symmetry": "Au", "relative_intensity": 5, "raman_active": false, "kinetic_energy": "O 98%"}, {"frequency_cm-1": 384, "symmetry": "Ag", "relative_intensity": null, "raman_active": true, "kinetic_energy": "O 97%"}, {"frequency_cm-1": 396, "symmetry": "Au", "relative_intensity": 15, "raman_active": false, "kinetic_energy": "O 98%"}, {"frequency_cm-1": 398, "symmetry": "Ag", "relative_intensity": null, "raman_active": true, "kinetic_energy": "O 96%"}, {"frequency_cm-1": 401, "symmetry": "Ag", "relative_intensity": null, "raman_active": true, "kinetic_energy": "O 97%", "motion": "stretches Hf–O"}, {"frequency_cm-1": 403, "symmetry": "Au", "relative_intensity": 7, "raman_active": false, "kinetic_energy": "O 97%"}, {"frequency_cm-1": 410, "symmetry": "Au", "relative_intensity": 16, "raman_active": false, "kinetic_energy": "O 98%"}, {"frequency_cm-1": 416, "symmetry": "Au", "relative_intensity": 4, "raman_active": false, "kinetic_energy": "O 98%"}, {"frequency_cm-1": 417, "symmetry": "Ag", "relative_intensity": null, "raman_active": true, "kinetic_energy": "O 98%"}, {"frequency_cm-1": 420, "symmetry": "Ag", "relative_intensity": null, "raman_active": true, "kinetic_energy": "O 96%"}, {"frequency_cm-1": 429, "symmetry": "Au", "relative_intensity": 7, "raman_active": false, "kinetic_energy": "O 99%"}, {"frequency_cm-1": 439, "symmetry": "Ag", "relative_intensity": null, "raman_active": true, "kinetic_energy": "O 98%"}, {"frequency_cm-1": 448, "symmetry": "Au", "relative_intensity": 2, "raman_active": false, "kinetic_energy": "O 99%"}, {"frequency_cm-1": 452, "symmetry": "Ag", "relative_intensity": null, "raman_active": true, "kinetic_energy": "O 97%"}, {"frequency_cm-1": 466, "symmetry": "Ag", "relative_intensity": null, "raman_active": true, "kinetic_energy": "O 98%", "motion": "stretches Hf–O"}, {"frequency_cm-1": 474, "symmetry": "Ag", "relative_intensity": null, "raman_active": true, "kinetic_energy": "O 98%", "motion": "stretches Hf–O"}, {"frequency_cm-1": 480, "symmetry": "Ag", "relative_intensity": null, "raman_active": true, "kinetic_energy": "O 99%", "motion": "stretches Hf–O"}, {"frequency_cm-1": 489, "symmetry": "Au", "relative_intensity": 2, "raman_active": false, "kinetic_energy": "O 98%", "motion": "stretches Hf–O"}, {"frequency_cm-1": 492, "symmetry": "Ag", "relative_intensity": null, "raman_active": true, "kinetic_energy": "O 99%", "motion": "stretches Hf–O"}, {"frequency_cm-1": 497, "symmetry": "Au", "relative_intensity": 3, "raman_active": false, "kinetic_energy": "O 99%", "motion": "stretches Hf–O"}, {"frequency_cm-1": 510, "symmetry": "Au", "relative_intensity": 3, "raman_active": false, "kinetic_energy": "O 99%", "motion": "stretches Hf–O"}, {"frequency_cm-1": 515, "symmetry": "Au", "relative_intensity": 4, "raman_active": false, "kinetic_energy": "O 99%", "motion": "stretches Hf–O"}, {"frequency_cm-1": 516, "symmetry": "Ag", "relative_intensity": null, "raman_active": true, "kinetic_energy": "O 99%", "motion": "stretches Hf–O"}, {"frequency_cm-1": 521, "symmetry": "Ag", "relative_intensity": null, "raman_active": true, "kinetic_energy": "O 100%", "motion": "stretches Hf–O"}, {"frequency_cm-1": 527, "symmetry": "Au", "relative_intensity": 3, "raman_active": false, "kinetic_energy": "O 99%", "motion": "stretches Hf–O"}, {"frequency_cm-1": 536, "symmetry": "Ag", "relative_intensity": null, "raman_active": true, "kinetic_energy": "O 99%", "motion": "stretches Hf–O"}, {"frequency_cm-1": 550, "symmetry": "Ag", "relative_intensity": null, "raman_active": true, "kinetic_energy": "O 99%", "motion": "stretches Hf–O"}, {"frequency_cm-1": 553, "symmetry": "Au", "relative_intensity": 1, "raman_active": false, "kinetic_energy": "O 99%", "motion": "stretches Hf–O"}, {"frequency_cm-1": 556, "symmetry": "Ag", "relative_intensity": null, "raman_active": true, "kinetic_energy": "O 99%", "motion": "stretches Hf–O"}, {"frequency_cm-1": 561, "symmetry": "Au", "relative_intensity": 9, "raman_active": false, "kinetic_energy": "O 98%"}, {"frequency_cm-1": 564, "symmetry": "Au", "relative_intensity": 4, "raman_active": false, "kinetic_energy": "O 99%"}, {"frequency_cm-1": 576, "symmetry": "Ag", "relative_intensity": null, "raman_active": true, "kinetic_energy": "O 97%", "motion": "stretches Hf–O"}, {"frequency_cm-1": 582, "symmetry": "Au", "relative_intensity": 4, "raman_active": false, "kinetic_energy": "O 98%", "motion": "stretches Hf–O"}, {"frequency_cm-1": 598, "symmetry": "Au", "relative_intensity": 3, "raman_active": false, "kinetic_energy": "O 98%", "motion": "stretches Hf–O"}, {"frequency_cm-1": 615, "symmetry": "Ag", "relative_intensity": null, "raman_active": true, "kinetic_energy": "O 98%"}, {"frequency_cm-1": 623, "symmetry": "Ag", "relative_intensity": null, "raman_active": true, "kinetic_energy": "O 98%"}, {"frequency_cm-1": 634, "symmetry": "Au", "relative_intensity": 4, "raman_active": false, "kinetic_energy": "O 99%", "motion": "stretches Hf–O"}, {"frequency_cm-1": 653, "symmetry": "Ag", "relative_intensity": null, "raman_active": true, "kinetic_energy": "O 99%", "motion": "stretches Hf–O"}, {"frequency_cm-1": 665, "symmetry": "Au", "relative_intensity": 3, "raman_active": false, "kinetic_energy": "O 99%", "motion": "stretches Hf–O"}, {"frequency_cm-1": 676, "symmetry": "Ag", "relative_intensity": null, "raman_active": true, "kinetic_energy": "O 98%", "motion": "stretches Hf–O"}, {"frequency_cm-1": 716, "symmetry": "Ag", "relative_intensity": null, "raman_active": true, "kinetic_energy": "O 99%", "motion": "stretches Hf–O"}, {"frequency_cm-1": 720, "symmetry": "Au", "relative_intensity": 3, "raman_active": false, "kinetic_energy": "O 98%", "motion": "stretches Hf–O"}]}, "ground_state": {"method": "r²SCAN", "program": "dft", "energy_above_hull_meV_per_atom": 15, "magnetic_order": "antiferromagnetic", "kind_of_order_is_decided_in_this_method": false}, "notes_on_the_results": {"notes": ["The Born charges, as means over directions and each element's atoms, are 3.92 for Gd, 5.10 for Hf and −2.58 for O. A line's dipole needn't follow from the mean Born charges, since their principal values run from 4.14 to 6.00 for Hf and from −3.89 to −1.61 for O.", "The remaining notes are on the crystal's structure and ground state.", "The crystal lies 15 meV per atom above another structure of this formula, one built by analogy with a form of Y₄Zr₃O₁₂, in space group P-1 too but with its atoms arranged differently.", "The magnetic order is undecided, since the lowest states are too close to rank with confidence."]}, "run_times": {"this_property": ["r²SCAN finite-difference Γ-point phonons with their ground state (38 atoms, 24 k-points, spin-polarised): 3.0 h on 16 vCPUs (Intel Xeon).", "r²SCAN single point with Berry-phase polarisation, 115 runs (38 atoms, 32 k-points, spin-polarised): 42 s to 2.8 min each on 16 vCPUs, summing to 3.0 h.", "HSE06 single point (38 atoms, 9 k-points, spin-polarised): 2.7 min on 16 vCPUs (Intel Xeon).", "HSE06 DFPT permittivity and Born charges with their ground state (38 atoms, 9 k-points, further k-points of its own for the field's response, spin-polarised): 40 min on 32 vCPUs (Intel Xeon).", "Together these used 118 vCPU-hours."]}}